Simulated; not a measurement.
{"fragment": "AlH(CH3)2", "formula": "AlC2H7", "covered_by": "CH3*, 10 in the cell, or 8.6 a nm²", "face": "Al₃Sc(111)", "about": "Part of a network of reactions for the thermal atomic layer deposition of Al3Sc on itself. The slab was cut from the crystal at rev-vdW-DF2's lattice (a = 4.094 Å), and is 7.3 Å thick, with its lowest 50% of atoms held and Al and Sc outermost. In rev-vdW-DF2 it had the lowest surface energy of 9 endings of 5 low-index faces that aren't polar, each in its smallest cell, at chemical potentials midway between those of the film's equilibria with its two neighbouring solids. In rev-vdW-DF2's tests of this slab with Cl, CO and an adatom, a finer k-mesh than the energies' moved an energy of adsorption by up to 0.03 eV (2.3%), a wider cell (where the site was the same) by 0.04 eV (2.8%), and more held layers by 0.11 eV (7.6%), where the percentages are of those energies' mean size.", "method": "Plane-wave PAW DFT in our DFT code. rev-vdW-DF2 made the structures and vibrations, from starts that learned potentials proposed, and r²SCAN+rVV10, optB88-vdW and RPBE are single points on those structures. optB88-vdW is close kin to rev-vdW-DF2, so their agreement shows little. RPBE has no dispersion, so it binds large fragments too weakly, to the slab and to each other. A star marks what is adsorbed. Energies are electronic, with no zero-point energy unless they say so. PET-MAD ran with D3 dispersion. The slab is Al48Sc16, with its lowest 32 atoms held, in a cell of 1.16 nm² by 27.5 Å, with a dipole correction. Its k-mesh is 2×2 shifted for structures and 3×3 shifted for energies, which are extrapolated from a Gaussian smearing of 0.2 eV. Each energy had a search for lower electronic states. rev-vdW-DF2's also tested for a magnet, and the other methods have spin only where it found one. In a bond or a structure the slab's atoms are marked (s) and the layer's (l), and z is from the slab's highest atom under the layer alone. Atoms count as bonded within 1.22 times the sum of their covalent radii plus 0.1 Å, and hollows of different stacking aren't told apart. Wavenumbers are with the slab held still, so by the reduced mass the stretch of a bond to one of its atoms is too low, by up to about half where that atom is much the lighter. The layer is held still too, so the stretch of a heavy atom's bond to one of its light atoms can be several times too low. The layer's copies are spectators, and whatever the equation names is added to them. Every structure has that same count, which stay whole on the slab but are arranged anew, and its energy is taken against the layer alone, as its own search arranged it, which needn't be the lowest way. What is added can squeeze the spectators into the rest of a small cell, which can cost more than on a wide face at this coverage. Only a metal atom that is added, bare or in a complex, may bond to spectators, and not if one of its ligands is their like. Any other bond to one counts as another species, and so as another step. Whether such a layer would form, or last at a process's temperature, isn't tested here.", "the_layer_alone_in_rev-vdW-DF2": {"copies_by_their_bonds": {"C to 1 Al and 1 Sc": 10}}, "known_errors": ["Against 9 binding energies of H, O and small molecules on Ru, Rh and Ir, derived from measurements, the mean absolute error was 0.33 eV (29% of the mean size) in rev-vdW-DF2, 0.49 (43%) in r²SCAN+rVV10, 0.33 (29%) in optB88-vdW and 0.29 (25%) in RPBE. In rev-vdW-DF2, all of them were too strong. RPBE's error is mostly that of NH₃ and two alkanes, which it binds too weakly or not at all. In rev-vdW-DF2, 7 differences between them of over 0.2 eV (0.61 on average) were 25% off, and 100% had the right sign. So rev-vdW-DF2 missed our pass mark (0.2 eV and 25%, with differences under 50% off and 85% right in sign). Trends between faces are barely tested. No measured case had a halogen, a precursor or a large ligand, or was on Mo or a compound.", "In all 26 whole reactions that were checked against tabulated enthalpies (of metal halides, carbonyls and RuO₄), all four methods put the way from the gaseous precursor to the film too far uphill, by a mean 1.6 to 1.9 eV a molecule (47% to 57% of the mean size). Their spread doesn't show this error, and how it's shared among the steps is unknown.", "That check is of clean faces. Among spectators only two values were checked, water's binding among O on Ru and CO's barrier to burning among O on Rh (with 0.44 of a layer, against the measured 0.5), and the mean absolute error was 0.18 eV (20% of the mean size) in rev-vdW-DF2, 0.33 (37%) in r²SCAN+rVV10, 0.18 (21%) in optB88-vdW and 0.27 (30%) in RPBE. These are too few for a pass.", "A lower arrangement may exist. A fragment that is no step's reactant has seldom had such a start.", "Of 161 random states and tops on covered faces, a search twice as long from another seed found one lower by over 0.1 eV for 29 (18%), by 1.12 eV at most, and only a higher one for 25. It found one for 1 of the 2 that had none.", "In 14 random cases with no spin in the narrower cells, VASP's r²SCAN+rVV10 gave the saddles' heights over their two ends within 0.008 eV of this program's on average (1.0% of their mean size), and 0.04 eV at worst."], "search": "The learned potential PET-MAD relaxed 56 starts, and then 48 changes to the lowest. The starts brought the free molecule down onto the layer or into a hole in it, or took its poses from the clean face, so a lower form may lie behind a barrier. Some were set aside, as it bonded to a spectator (5 starts); a spectator rose out of contact with the slab (1 start). Another learned potential relaxed the lowest again. DFT relaxed 5 of the proposed structures.", "reaction": "AlH(CH3)2(g) → AlH(CH3)2*", "its_energy_eV": {"covered": {"rev-vdW-DF2": -0.58, "r²SCAN+rVV10": -0.6, "optB88-vdW": -0.72, "RPBE": 0.03, "range": "0.75 eV, 155% of their mean size (0.14 eV without RPBE)", "signs": "too near zero to tell"}, "clean": {"rev-vdW-DF2": -1.62, "r²SCAN+rVV10": -1.81, "optB88-vdW": -1.59, "RPBE": -0.89}}, "rise_from_the_clean_face_eV": {"rev-vdW-DF2": 1.05, "r²SCAN+rVV10": 1.21, "optB88-vdW": 0.87, "RPBE": 0.92, "range": "0.34 eV, 34% of their mean size (0.34 eV without RPBE)", "signs": "agree"}, "entrance": {"about": "A rough estimate of what it costs to get through the layer. PET-MAD pressed the molecule through the layer onto the slab and lifted it off in several ways, and DFT relaxed only the highest point of the lowest one or two, with the height of its centre held and springs that keep its bonds from stretching far, which can raise it. A point whose layer then moved by over 0.8 Å is passed over, so the easiest way in may be lower. It lay 2.0 Å from the slab. That is no saddle, it includes any rearranging of the layer, and the factor has no entropy. In rev-vdW-DF2 it takes 0.9 eV/Å to hold it there, so it's on a steep slope, and the top lies elsewhere. The layer moved by up to 0.7 Å in that relaxation, so a point further in may lie higher.", "above_the_free_molecule_eV": {"rev-vdW-DF2": 0.52, "r²SCAN+rVV10": 0.41, "optB88-vdW": 0.5, "RPBE": 1.8, "range": "1.39 eV, 172% of their mean size (0.11 eV without RPBE)", "signs": "agree"}, "°C": [200, 300, 400], "log10_Boltzmann_factor": {"rev-vdW-DF2": [-5.5, -4.6, -3.9], "r²SCAN+rVV10": [-4.4, -3.6, -3.1], "optB88-vdW": [-5.4, -4.4, -3.8], "RPBE": [-19.2, -15.9, -13.5], "range": [14.8, 12.3, 10.4], "range_without_RPBE": [1.1, 1.0, 0.8]}}, "in_rev-vdW-DF2": {"bonded": "it lies clear of the slab", "bonded_on_the_clean_face": "Al to 2 Al and 1 Sc; C to 1 Sc; H to 1 Al and 1 Sc", "bonds_to_the_slab_Å": "none, and the nearest contact is 3.60 Å", "own_bonds_Å": {"Al1–C2": 1.98, "Al1–C6": 1.97, "Al1–H10": 1.62}, "bader_charge_e": -0.01, "bader_charges_e": {"Al1": 2.24, "C2": -0.7, "C6": -0.71}, "work_function_eV": {"the_layer_alone": 3.47, "with_it": 3.82}, "wavenumbers_cm-1": "31 41 52 87 105 123 148 152 180 491 511 549 580 650 692 711 749 1171 1182 1397 1401 1404 1407 1749 2913 2919 2976 2987 2991 2994", "to_the_nearest_spectators_Å": ["H5–H(l) 2.25", "H10–H(l) 2.56", "H5–H(l) 2.59"], "structure_Å": "Al1 0.00 0.00 4.19; C2 0.88 1.76 4.33; H3 1.78 1.73 4.97; H4 0.22 2.54 4.73; H5 1.22 2.10 3.33; C6 -1.53 -0.52 5.31; H7 -2.07 -1.38 4.90; H8 -1.19 -0.81 6.32; H9 -2.25 0.30 5.44; H10 0.88 -1.18 3.51; H(l) 2.83 3.33 2.36; H(l) 2.69 -2.15 1.99; H(l) 0.80 4.25 1.96"}, "notes": ["AlH(CH3)2* is bound differently on the clean face (Al to 2 Al and 1 Sc; C to 1 Sc; H to 1 Al and 1 Sc), so the two faces' values are of unlike states."], "doubts": ["Some of these results are doubtful; see the notes after them."], "notes_on_the_results": {"doubts": ["In rev-vdW-DF2 1 of 6 starts of AlH(CH3)2* on the clean face didn't stay as they were. The lowest of those became Al(CH3)2* + H*, 0.02 eV below the given state, which may be short-lived."]}, "run_times": ["a search for a fragment's layers with the learned potential PET-MAD (128 atoms): 4,426 s on 16 vCPUs (AMD EPYC).", "anneals by molecular dynamics, and relaxations with a learned potential, and not DFT (104 atoms): 67 s on one shared H100.", "relaxations with a learned potential, and not DFT, 2 runs (104 to 114 atoms): 1 s each on one shared H100.", "rev-vdW-DF2 relaxation of a slab in our DFT code, 10 runs (104 to 114 atoms): 49 to 370 s each on 16 vCPUs (AMD EPYC, Intel Xeon).", "rev-vdW-DF2 single point on a slab in our DFT code, with a search for lower electronic states, 6 runs (104 to 114 atoms): 24 to 426 s each on 16 vCPUs (AMD EPYC, Intel Xeon).", "a search for a fragment's poses with the learned potential PET-MAD (74 atoms): 1,032 s on 16 vCPUs (AMD EPYC).", "a search for a fragment's poses among spectators with the learned potential PET-MAD (114 atoms): 769 s on 16 vCPUs (AMD EPYC).", "r²SCAN+rVV10 single point on a slab in our DFT code, with a search for lower electronic states, 4 runs (104 to 114 atoms): 99 to 200 s each on 16 vCPUs (AMD EPYC, Intel Xeon).", "optB88-vdW single point on a slab in our DFT code, with a search for lower electronic states, 4 runs (104 to 114 atoms): 35 to 139 s each on 16 vCPUs (AMD EPYC, Intel Xeon).", "RPBE single point on a slab in our DFT code, with a search for lower electronic states, 4 runs (104 to 114 atoms): 27 to 38 s each on 16 vCPUs (AMD EPYC).", "rev-vdW-DF2 force constants of an adsorbate by finite differences in our DFT code, 2 runs (114 atoms): 343 to 591 s each on 16 vCPUs (AMD EPYC, Intel Xeon).", "rev-vdW-DF2 relaxation with a molecule's height held in our DFT code, with the learned potential PET-MAD choosing the steps (114 atoms): 135 s on 16 vCPUs (AMD EPYC)."]}